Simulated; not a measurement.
{"formula": "CaCr2HfO6", "space_group": "R3", "property": "effective masses", "method": {"name": "r²SCAN+U without spin–orbit coupling or phonons, as the bare bands' conductivity masses, averaged over each edge's carriers at 300 K", "program": "The DFT code and BoltzTraP2 26.3.1"}, "notes": ["A carrier's mass is the harmonic mean over directions.", "The distance to the next band is the least at one k-point, among the states within 0.1 eV of the edge.", "The moments are held in their order, which a real crystal may have lost at 300 K. Another order, even of nearly the same energy, can halve or double a heavy mass.", "These masses can depend strongly on the U, and with the same U two codes differed by a quarter in one of our tests. Real carriers in such a crystal may hop as small polarons, which are left out.", "The remaining notes are on the crystal's structure and ground state.", "In our tests on oxides, the gap in r²SCAN with a U missed measured ones by 0.5 eV on average, and was about as often too wide as too narrow.", "r²SCAN+U can choose the wrong magnetic order, or give one to a crystal that really has none."], "caution": "Some of these results are doubtful; see the notes after them.", "values": {"electron_mass_mₑ": 4.1, "electron_masses_by_direction_mₑ": {"in the ab plane": 4.2, "along c": 4.1}, "electron_density_of_states_mass_mₑ": 9.0, "effective_density_of_conduction_states_at_300_K_per_cm3": 6.8e+20, "distance_to_the_next_conduction_band_of_its_spin_eV": 0.0, "hole_mass_mₑ": 16, "hole_masses_by_direction_mₑ": {"in the ab plane": 12, "along c": 42}, "hole_density_of_states_mass_mₑ": 20, "effective_density_of_valence_states_at_300_K_per_cm3": 2.2e+21, "distance_to_the_next_valence_band_of_its_spin_eV": 0.01}, "structure": {"cell": {"a": 5.291, "c": 13.713}, "sites": [["Ca", "3a", 0, 0, 0], ["Cr", "3a", 0, 0, 0.2236], ["Cr", "3a", 0, 0, 0.7259], ["Hf", "3a", 0, 0, 0.5165], ["O", "9b", 0.0395, 0.3412, 0.8017], ["O", "9b", 0.0905, 0.7349, 0.2955]], "relaxed_in": "r²SCAN+U (U = 1 eV on Cr)", "starting_structure": "a calculated one from the Alexandria database"}, "ground_state": {"method": "r²SCAN+U", "program": "dft", "energy_above_hull_meV_per_atom": 69, "magnetic_order": "antiferromagnetic"}, "notes_on_the_results": {"notes": ["The magnetic cell is twice as large as the crystal's primitive cell. That folds the bands, so the next band can be the same one, brought from another wavevector."], "on_the_method": {"known_error": "We have no test on magnets or on bands as narrow as its electrons' and holes', whose masses depend strongly on the functional and the U, and whose real carriers often hop as small polarons."}}, "run_times": {"this_property": ["r²SCAN+U single point with band energies, 6 runs (20 atoms, 196 k-points, spin-polarised): from 20 s (bands at 1 k-point) to 1.8 min (bands at 320 k-points) on 16 vCPUs (AMD EPYC), summing to 7.1 min.", "BoltzTraP2, band interpolation and Boltzmann transport (20 atoms, 18 bands, 415 irreducible k-points): 12 s on 4 vCPUs (AMD EPYC).", "Together these used 1.9 vCPU-hours."]}}